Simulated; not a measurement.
{"material": "amorphous B₆₀C₁₇N₁₅H₈ at 2.468 g/cm³", "nominal_atomic_percent": {"B": 60.0, "C": 17.0, "H": 8.0, "N": 15.0}, "how_its_cells_were_made": "Learned potentials (NEPs) cooled 6 melts of about 106 atoms (starting temperature 3700 to 4000 K) at 8.4 to 130 K/ps, at the stated density. Of several coolings of each, the amorphous one of lowest energy was annealed by the learned potential PET-MAD. The amorphous ones were 6 from NEP89. VASP, in r²SCAN+rVV10 without spin, then relaxed each glass's atoms at 0 K. Springs hindered gas molecules from forming while it was hot. The density is an input. So fast a quench leaves far more dangling bonds than a real film has, and the composition may really crystallise or unmix.", "cell": "Number 5 of 6. One cell's values scatter about the glass's.", "atoms_in_the_cell": {"B": 64, "C": 18, "H": 8, "N": 16}, "structure": {"method": "A learned potential's quench, last relaxed in r²SCAN+rVV10 by our DFT code.", "cubic_cell_side_angstrom": 9.154, "positions_angstrom": {"B": [[9.03, 3.62, 7.41], [0.47, 6.51, 3.75], [2.51, 7.88, 7.27], [7.3, 3.34, 8.29], [3.69, 5.4, 8.09], [0.82, 7.01, 5.45], [3.82, 3.32, 0.21], [2.19, 4.24, 3.24], [6.21, 6.48, 3.81], [3.7, 0.5, 3.23], [3.97, 7.55, 6.18], [5.78, 7.81, 0.22], [6.64, 4.84, 2.85], [8.78, 2.3, 8.45], [7.65, 6.23, 7.99], [0.27, 2.51, 0.86], [4.78, 5.5, 1.25], [6.92, 6.73, 2.16], [8.45, 0.03, 6.96], [3.09, 5.13, 5.59], [7.47, 4.45, 6.0], [0.33, 6.94, 0.85], [5.3, 2.54, 6.1], [8.35, 6.22, 5.26], [8.87, 8.21, 3.17], [4.51, 5.97, 3.99], [3.17, 1.1, 8.16], [8.37, 1.74, 4.9], [7.76, 2.5, 0.72], [9.1, 5.38, 2.43], [5.89, 0.22, 2.15], [4.03, 7.0, 7.84], [4.75, 1.26, 1.43], [2.03, 1.07, 5.46], [5.93, 1.86, 4.57], [7.41, 1.25, 2.03], [8.94, 6.98, 6.85], [7.42, 5.11, 0.32], [6.18, 2.58, 0.09], [0.77, 9.14, 5.16], [8.11, 7.94, 8.05], [4.51, 1.18, 5.42], [5.53, 7.83, 7.09], [1.53, 5.48, 7.43], [6.31, 2.02, 7.41], [2.79, 2.72, 4.94], [9.09, 0.57, 2.33], [1.24, 7.97, 4.11], [4.94, 7.3, 3.04], [2.9, 7.92, 0.25], [5.7, 0.06, 4.61], [8.69, 3.24, 5.74], [5.81, 3.94, 5.24], [6.99, 2.72, 5.8], [7.05, 0.78, 3.71], [2.26, 1.79, 1.81], [2.45, 6.36, 2.06], [2.49, 3.21, 7.25], [8.33, 2.94, 2.41], [4.67, 1.13, 7.15], [1.1, 3.32, 8.84], [8.52, 4.5, 4.6], [7.99, 8.79, 1.29], [0.86, 0.24, 9.05]], "C": [[8.84, 5.6, 0.06], [6.62, 7.54, 8.12], [8.42, 1.65, 3.27], [3.23, 1.24, 4.5], [5.64, 4.89, 4.04], [0.96, 1.17, 1.28], [6.97, 4.85, 7.5], [8.4, 0.24, 5.46], [0.58, 4.76, 8.32], [7.16, 7.17, 4.82], [2.7, 2.58, 8.61], [3.96, 6.26, 2.42], [5.03, 8.84, 6.01], [6.34, 5.42, 1.35], [1.35, 6.89, 6.88], [7.65, 8.56, 4.43], [8.57, 6.82, 2.36], [8.15, 4.31, 3.07]], "H": [[6.63, 7.21, 5.8], [5.88, 4.94, 7.52], [0.82, 1.35, 7.18], [3.51, 2.98, 2.74], [5.53, 2.46, 3.61], [2.37, 8.04, 3.7], [6.9, 0.96, 7.45], [2.8, 8.49, 6.18]], "N": [[3.75, 6.33, 5.27], [0.12, 0.98, 7.83], [4.94, 2.5, 0.74], [2.72, 4.13, 4.56], [1.41, 5.45, 2.81], [4.96, 8.79, 3.33], [3.44, 0.92, 1.91], [4.36, 7.71, 0.05], [2.31, 8.99, 8.46], [2.8, 4.69, 7.02], [4.02, 4.76, 0.15], [2.16, 2.36, 6.17], [1.91, 7.09, 0.98], [6.58, 8.19, 1.42], [8.91, 8.27, 0.19], [2.57, 3.12, 2.38]]}}, "density": {"method": "It's an input.", "g_per_cm3": 2.47}, "pressure": {"method": "The static pressure at that density, in r²SCAN+rVV10 by our DFT code.", "known_error": "It was within 1.5 GPa of VASP's in 19 films. It depends on the quench, and isn't a prediction of a deposited film's stress.", "gpa": 1.4}, "thermal_conductivity": {"method": "Calculated by the harmonic theory of Allen and Feldman, in r²SCAN+rVV10 without spin, by our plane-wave PAW DFT code. That relaxed the cell's atoms again at its volume, to 0.003 eV/Å, and found its force constants by perturbation theory, at 500 eV and the k-point (¼, ¼, ¼). They were interpolated to 4×4×4 wavevectors, with the long-ranged forces of the Born charges. A mode's diffusivity sums its couplings to the others by the heat flux, and we gave that sum's delta function a Gaussian's standard deviation of 2.2 meV, which is four spacings of the lower half of the modes. The modes have Bose–Einstein statistics, and the structure is frozen at every temperature. Anharmonicity, the long free paths of sound waves, any electrons' heat and a film's interfaces are left out.", "known_error": "It failed its check, and can read far too low. For 17 films of silicon nitride, silicon and carbon at room temperature, it gave a median 0.7 of the measured value, and 0.4 to 1.0 for eight in ten. It told them apart no better than one constant does. Hydrogenated silicon came out at a third of the measured value, and a bulk diamond-like carbon at under a tenth. Three carbon films read 0.8 to 1.5 at room temperature, and 0.4 to 0.9 at 100 K.", "cautions": ["Some of these results are doubtful; see the notes after them."], "at_300_k_w_per_m_k": 1.72, "along_x_y_and_z_at_300_k_w_per_m_k": [1.69, 1.78, 1.69], "by_temperature_w_per_m_k": {"100 K": 0.466, "150 K": 0.835, "200 K": 1.18, "250 K": 1.48, "300 K": 1.72, "400 K": 2.06, "500 K": 2.27, "600 K": 2.41}, "notes_on_the_results": {"cautions": ["In this cell, halving or doubling the Gaussian changes the value at 300 K by 10%.", "In this cell, halving or doubling the Gaussian changes the value at 100 K by 32%."]}}, "dielectric_response": {"method": "Perturbation theory in r²SCAN+rVV10 by our DFT code, on a shifted 2×2×2 mesh, with the ions' part from the harmonic modes at Γ. One soft mode can dominate that part in a cell.", "known_error": "These weren't checked against measurements, and defect levels in a quenched cell's gap can inflate them. In 16 cells the electronic constant was a median 7% above that of a method in VASP, and the static one 11%.", "electronic_dielectric_constant": 8.98, "static_dielectric_constant": 13.4, "mean_born_charges_e": {"B": 1.11, "C": -1.77, "H": -0.12, "N": -2.38}}, "run_times": ["r²SCAN+rVV10 relaxation, perturbation theory with a field and Allen–Feldman sums in our DFT code (106 atoms): 368 s on 16 vCPUs (AMD EPYC)."]}